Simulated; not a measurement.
{"formula": "W2Rh3Ir3", "space_group": "Amm2", "property": "Bader charges", "method": {"name": "r²SCAN, with Bader's analysis of the density", "program": "our DFT code", "known_error": "In our tests on over 100 crystals, our DFT code's and VASP's mean charges of an element differed by 0.01 e in the median, and by about 0.3 e at most, in perchlorates, where our DFT code's match a calculation with all the electrons."}, "notes": ["A Bader charge is not an oxidation state: in a salt it's usually smaller, and in an alloy it also counts how the atoms share the space.", "Our own script averages the atoms' charges, and gives any maximum of the density on a bond between two like atoms of a non-metal or metalloid to those atoms.", "Electrons between the atoms, as in an electride, count as an atom's unless the density has a maximum there.", "The values leave out spin–orbit coupling."], "values": {"mean_charges_e": {"W": 1.24, "Rh": -0.29, "Ir": -0.54}, "mean_basin_volumes_Å3": {"W": 12.5, "Rh": 14.0, "Ir": 15.7}}, "structure": {"cell": {"a": 4.371, "b": 5.487, "c": 9.501}, "sites": [["W", "2a", 0, 0, 0], ["W", "2b", 0.5, 0, 0.333], ["Rh", "2a", 0, 0, 0.4981], ["Rh", "4e", 0.5, 0.2493, 0.0816], ["Ir", "2b", 0.5, 0, 0.8312], ["Ir", "4d", 0, 0.2489, 0.7484]], "relaxed_in": "r²SCAN", "starting_structure": "a calculated one from the Open Quantum Materials Database"}, "ground_state": {"method": "r²SCAN", "program": "our DFT code", "energy_above_hull_meV_per_atom": 0, "magnetic_order": "none"}, "run_times": {"this_property": ["Our DFT code, r²SCAN single point with Bader charges (8 atoms, 768 k-points): 43 s on 4 vCPUs (AMD EPYC)."]}}